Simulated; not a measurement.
{"step": "CNCO* → CN* + CO*", "face": "Ru(10-15)", "about": "Part of a network of reactions for the thermal atomic layer deposition of Ru on itself. The slab was cut from the crystal at rev-vdW-DF2's lattice (a = 2.711, c = 4.276 Å), and is 7.2 Å thick, with its lowest 50% of atoms held. It has narrow (0001) terraces, between steps of both close-packed sorts. In rev-vdW-DF2's tests of this slab with Cl, CO and an adatom, a finer k-mesh than the energies' moved an energy of adsorption by up to 0.01 eV (0.6%), a wider cell (where the site was the same) by 0.01 eV (0.6%), and more held layers by 0.13 eV (7.0%), where the percentages are of those energies' mean size.", "method": "Plane-wave PAW DFT in our DFT code. rev-vdW-DF2 made the structures and vibrations, from starts that learned potentials proposed, and r²SCAN+rVV10, optB88-vdW and RPBE are single points on those structures. optB88-vdW is close kin to rev-vdW-DF2, so their agreement shows little, and RPBE has no dispersion, so it binds large fragments too weakly. A star marks what is adsorbed. Each fragment is alone in its cell on a clean face, where a film that grows is crowded and rough. Energies are electronic, with no zero-point energy unless they say so. The slab is Ru80, with its lowest 40 atoms held, in a cell of 1.35 nm² by 22.5 Å, with a dipole correction. Its k-mesh is 2×2 shifted for structures and 3×3 for energies, which are extrapolated from a Gaussian smearing of 0.2 eV. Each energy had a search for lower electronic states. rev-vdW-DF2's also tested for a magnet, and the other methods have spin only where it found one. Wavenumbers are with the slab held still, so by the reduced mass the stretch of a bond to one of its atoms is too low, by up to about half where that atom is much the lighter. Reactants and products are each at their lowest found, and apart, from runs that aren't among those timed here. Atoms count as bonded within 1.22 times the sum of their covalent radii plus 0.1 Å, and hollows of different stacking aren't told apart.", "search": "The learned potential PET-MAD began 18 scans and 40 guesses with the bonds half made, and refined the lowest, which it also tried at 24 other places. Another learned potential climbed from 32 copies of the lowest tops. DFT tried 1 of the lowest paths, and a lower one may exist. Moves between sites and conformers are taken to be faster than the step. One calculator jumped between all these structures, which is the likely cause of any warning on its trajectory's energy.", "known_errors": ["Against 15 barriers of small molecules on Ru, Rh, Ir and NiAl, derived from measurements (three are those of functionals that match molecular beams, one of them RPBE), the mean absolute error was 0.41 eV (46% of the mean size) in rev-vdW-DF2, 0.50 (55%) in r²SCAN+rVV10, 0.35 (39%) in optB88-vdW and 0.16 (18%) in RPBE. On average rev-vdW-DF2 put the 7 from the gas 0.56 eV (77%) too low, the 5 splittings on the surface 0.29 eV (31%) too low and the 3 recombinations 0.28 eV (22%) too high. In rev-vdW-DF2, 29 differences between them of over 0.2 eV (0.87 on average) were 58% off, and 86% had the right sign. So rev-vdW-DF2 missed our pass mark (0.2 eV and 25%, with differences under 50% off and 85% right in sign). RPBE met it. Trends between faces are barely tested. No measured case had a halogen, a precursor or a large ligand, or was on Mo or a silicide.", "No measured case had B, Si, P, a bare cluster or a C–C scission, and the error in an energy of formation grows with each atom.", "A random 162 steps were searched again on PET-MAD alone, about three times as hard and from another seed. In rev-vdW-DF2 its top was over 0.1 eV lower (about 14% of a typical barrier) in 24, and that much higher in 11. Only 10 of the lower ones were converged saddles that lead to the products, and those were at most 0.5 eV lower.", "As a test of the program alone, VASP made r²SCAN+rVV10 single points on the same structures for 1099 steps of smaller fragments without spin. Its barriers differed from our DFT code's by a mean 0.004 eV (0.6% of their mean size), and by at most 0.03."], "outcome": "In DFT a rough band between a minimum of the reactants and one of the products showed no saddle above both, so the top is the highest minimum on it.", "top_above_the_reactants_eV": {"rev-vdW-DF2": 0.0, "r²SCAN+rVV10": 0.0, "optB88-vdW": 0.0, "RPBE": 0.0, "range": "0.00 eV, of values near zero (0.00 eV without RPBE)"}, "reaction_energy_eV": {"rev-vdW-DF2": -1.6, "r²SCAN+rVV10": -1.76, "optB88-vdW": -1.55, "RPBE": -1.26, "range": "0.50 eV, 32% of their mean size (0.21 eV without RPBE)", "signs": "agree"}, "rates": {"about": "By transition-state theory, at kT/h over the highest in free energy of the top and the two sides, with no tunnelling, diffusion or count of equivalent paths. Where two fragments meet, a constant is per site, and is to be multiplied by both coverages. The adsorbate's atoms vibrate harmonically on a rigid slab, with imaginary modes and those under 50 cm⁻¹ raised to that, which understates the entropy of what is loosely bound.", "°C": [200, 300, 400], "forward": {"rev-vdW-DF2_zero_point_change_to_the_top_eV": 0.0, "rev-vdW-DF2_prefactor_over_the_top_at_300_°C_per_s": "1.1e+13", "log10_rate_constant_per_s": {"rev-vdW-DF2": [13.0, 13.1, 13.1], "r²SCAN+rVV10": [13.0, 13.0, 13.1], "optB88-vdW": [13.0, 13.1, 13.1], "RPBE": [13.0, 13.1, 13.1], "range": [0.0, 0.1, 0.0], "range_without_RPBE": [0.0, 0.1, 0.0]}}, "backward": {"rev-vdW-DF2_zero_point_change_to_the_top_eV": 0.03, "rev-vdW-DF2_prefactor_over_the_top_at_300_°C_per_s": "4.2e+13", "log10_rate_constant_per_s": {"rev-vdW-DF2": [-3.9, -0.7, 1.5], "r²SCAN+rVV10": [-5.5, -2.1, 0.3], "optB88-vdW": [-3.3, -0.2, 1.9], "RPBE": [-0.2, 2.3, 4.0], "range": [5.3, 4.4, 3.7], "range_without_RPBE": [2.2, 1.9, 1.6]}}}, "in_rev-vdW-DF2": {"apart": {"CNCO*": "C to 3 Ru; N to 2 Ru; C to 1 Ru", "CN*": "C to 3 Ru; N to 2 Ru", "CO*": "C to 3 Ru; O to 2 Ru"}, "along_the_path": {"before": {"eV_against_the_top_on_the_structures_mesh": 0.0, "parting_N2–C3_Å": 1.5, "bonded": "C to 3 Ru; N to 2 Ru; C to 1 Ru"}, "top": {"eV_against_the_top_on_the_structures_mesh": 0.0, "parting_N2–C3_Å": 1.5, "bonded": "C to 3 Ru; N to 2 Ru; C to 1 Ru"}, "after": {"eV_against_the_top_on_the_structures_mesh": -1.44, "parting_N2–C3_Å": 3.1, "bonded": "C to 3 Ru; N to 2 Ru; C to 2 Ru"}}, "at_the_top": {"bonds_to_the_slab_Å": {"C1–Ru(s)": [2.04, 2.05, 2.06], "N2–Ru(s)": [2.12, 2.31], "C3–Ru(s)": [1.99]}, "own_bonds_Å": {"C1–N2": 1.37, "N2–C3": 1.5, "C3–O4": 1.19}, "bader_charge_e": -0.99, "bader_charges_e": {"C1": -0.03, "N2": -0.98, "C3": 1.09, "O4": -1.07}, "work_function_eV": {"clean": 4.87, "with_it": 5.31}, "d_band_centre_of_the_bonded_atoms_when_clean_eV": -1.45, "largest_move_of_a_slab_atom_Å": 0.14, "wavenumbers_cm-1": "62 153 238 330 332 399 418 438 565 632 1061 1760", "structure_Å": "C1 0.00 0.00 -0.07; N2 1.02 0.20 0.83; C3 1.64 -0.91 1.62; O4 1.39 -1.26 2.73; Ru(s) 0.41 -1.41 -1.50; Ru(s) 0.10 1.42 -1.52; Ru(s) -1.97 -0.23 -0.62; Ru(s) 2.69 -1.12 -0.06; Ru(s) 2.32 1.60 -0.08"}}, "run_times": ["a search for a fragment's poses with the learned potential PET-MAD (84 atoms): 701 s on 16 vCPUs (Intel Xeon).", "a search for a step's saddles with the learned potential PET-MAD (84 atoms): 878 s on 16 vCPUs (AMD EPYC).", "rev-vdW-DF2 search for a saddle and its ends in our DFT code, with the learned potential PET-MAD choosing the steps (84 atoms): 2,925 s on 16 vCPUs (AMD EPYC).", "rev-vdW-DF2 relaxation of a slab in our DFT code (80 atoms): 45 s on 16 vCPUs (AMD EPYC).", "rev-vdW-DF2 single point on a slab in our DFT code, with a search for lower electronic states, 3 runs (80 to 84 atoms): 29 to 416 s each on 16 vCPUs (AMD EPYC, Intel Xeon).", "r²SCAN+rVV10 single point on a slab in our DFT code, with a search for lower electronic states, 2 runs (80 to 84 atoms): 156 to 295 s each on 16 vCPUs (AMD EPYC).", "optB88-vdW single point on a slab in our DFT code, with a search for lower electronic states, 2 runs (80 to 84 atoms): 54 to 144 s each on 16 vCPUs (AMD EPYC, Intel Xeon).", "RPBE single point on a slab in our DFT code, with a search for lower electronic states, 2 runs (80 to 84 atoms): 37 to 65 s each on 16 vCPUs (AMD EPYC).", "searches for saddles and their ends with a learned potential, and not DFT (84 atoms): 32 s on one shared H100.", "rev-vdW-DF2 force constants of an adsorbate by finite differences in our DFT code (84 atoms): 601 s on 16 vCPUs (AMD EPYC)."]}